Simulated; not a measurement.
{"material": "amorphous Si₀.₆La₀.₄O₁.₈ on Ge", "family": "amorphous insulators on silicon, germanium and other cubic channels", "design": {"channel": "Ge", "host": "Si", "guest": "La", "share": 0.4, "nitrogen": 0}, "what": "one periodic stack of amorphous Si₀.₆La₀.₄O₁.₈ and Ge(001), with two interfaces", "formula": "La18Ge88O97Si27", "method": "A stack is periodic, with two abrupt interfaces on Ge(001), and has no native oxide, interlayer, hydrogen or fixed charge. The insulator has just enough extra anions to take the electrons of the faces' cut bonds. The insulator was melted and quenched between the faces by the learned potential PET-MAD, with every mass set to 25 u, under restraints that keep the channel whole, its back bonds free of anions, the anions apart and the film unpolarised. Then r²SCAN relaxed it for up to about eight steps at one k-point, with the channel's inner planes held, and lined up the two sides by the potentials at their atoms. The insulator's edges are medians over 6 cells of the glass alone, which PET-MAD quenched and r²SCAN relaxed. They are from PBE0 with 1/ε∞ of exact exchange, in one snapshot of PET-MAD's zero-point and 300 K vibrations. The channel's edges are HSE06's at r²SCAN's lattice, with the valence edge raised as spin–orbit coupling raises r²SCAN's. The code is our DFT code, but for the channel's lattice and spin–orbit shift and the glass's ε∞, which are VASP's.", "check_against_measurements": {"summary": "This method failed its check, against internal photoemission from one group on 12 channels and photoemission from seven groups on silicon. Between channels, a change in the insulator's conduction edge over the channel's valence edge was 0.68 eV off (root mean square), where 0.5 was allowed and predicting no change gives 0.70. A change of insulator was 0.69 eV off for electrons, against 0.64, and 0.87 for holes, against 0.92. Without silica, both were about twice as far off as predicting no change. Against internal photoemission, the conduction edges of insulators other than silica lay 0.5 eV too low on silicon, on average, and 0.5 eV too high on germanium. Barriers for holes were 0.7 eV too high on average, and Al₂O₃'s and HfO₂'s on silicon 0.9 to 2.3 eV too high. Nine of the alloy channels weren't compared, SiGe among them. The channel's gap, which the barrier for electrons subtracts, is unchecked, as are the density, the permittivity and the bonds.", "properties": {}}, "caveats": ["The potential feels no long-range field, and it sets where the ions near the interface end up, and so the interface's dipole. Melting eight pairs again in r²SCAN moved their mean barriers by up to 0.7 eV, and the standard errors leave that out.", "A stack has a gap if r²SCAN gives it over 0.3 eV at its one k-point. The others are averaged in, and the mean is unsound if they are the majority.", "By our own rule, a cell is partly crystallised if its cations' strongest Bragg peak is over half a perfect crystal's. Glassy ones have 0.15 to 0.4 of it, and some lie between.", "The hybrid's gaps of these glasses can miss those of real films by about 2 eV either way. Silica's is 9.9 eV against a measured 8.9 (Afanas'ev and Stesmans, 2000)."], "this_stack": {"electron_barrier_ev": 3.098, "hole_barrier_ev": 3.638, "r2scan_gap_at_one_k_point_ev": 0.886}, "mean_of_all_stacks": {"electron_barrier_ev": 3.525, "hole_barrier_ev": 3.211, "percent_with_a_gap": 100.0}, "partly_crystallised": false, "strongest_bragg_peak_of_the_cations": 0.19, "mean_atom_of_the_channel_faces": {"bonds_to_insulator_anions": 2.062, "bonds_to_insulator_cations": 0.0, "bonds_along_the_face": 0.0, "share_with_under_four_bonds": 0.0}, "largest_force_left_ev_angstrom": 0.077, "quench_ps": 14.4, "structure_from_learned_potential": {"lattice_angstrom": [[11.361, 0.0, 0.0], [0.0, 11.361, 0.0], [0.0, 0.0, 32.281]], "sites_fractional": [["Ge", 0.9991, 0.9853, 0.4376], ["Ge", 0.2682, 0.2828, 0.4325], ["Ge", 0.0214, 0.5062, 0.4356], ["Ge", 0.3041, 0.8003, 0.4397], ["Ge", 0.5094, 0.0171, 0.4318], ["Ge", 0.722, 0.2184, 0.4475], ["Ge", 0.4836, 0.4932, 0.4392], ["Ge", 0.7622, 0.7756, 0.4481], ["Ge", 0.1279, 0.3827, 0.3886], ["Ge", 0.3796, 0.1393, 0.392], ["Ge", 0.1414, 0.8787, 0.3952], ["Ge", 0.3844, 0.6363, 0.3948], ["Ge", 0.6311, 0.3743, 0.401], ["Ge", 0.8749, 0.129, 0.3997], ["Ge", 0.6329, 0.8766, 0.3962], ["Ge", 0.8789, 0.6359, 0.401], ["Ge", 0.9983, 0.2491, 0.3522], ["Ge", 0.2548, 0.0079, 0.351], ["Ge", 0.0044, 0.7538, 0.3536], ["Ge", 0.2568, 0.5108, 0.3503], ["Ge", 0.5091, 0.2599, 0.3514], ["Ge", 0.7559, 0.0038, 0.3529], ["Ge", 0.5079, 0.7556, 0.3513], ["Ge", 0.7554, 0.5046, 0.3561], ["Ge", 0.125, 0.125, 0.3079], ["Ge", 0.375, 0.375, 0.3079], ["Ge", 0.125, 0.625, 0.3079], ["Ge", 0.375, 0.875, 0.3079], ["Ge", 0.625, 0.125, 0.3079], ["Ge", 0.875, 0.375, 0.3079], ["Ge", 0.625, 0.625, 0.3079], ["Ge", 0.875, 0.875, 0.3079], ["Ge", 0.0, 0.0, 0.264], ["Ge", 0.25, 0.25, 0.264], ["Ge", 0.0, 0.5, 0.264], ["Ge", 0.25, 0.75, 0.264], ["Ge", 0.5, 0.0, 0.264], ["Ge", 0.75, 0.25, 0.264], ["Ge", 0.5, 0.5, 0.264], ["Ge", 0.75, 0.75, 0.264], ["Ge", 0.125, 0.375, 0.22], ["Ge", 0.375, 0.125, 0.22], ["Ge", 0.125, 0.875, 0.22], ["Ge", 0.375, 0.625, 0.22], ["Ge", 0.625, 0.375, 0.22], ["Ge", 0.875, 0.125, 0.22], ["Ge", 0.625, 0.875, 0.22], ["Ge", 0.875, 0.625, 0.22], ["Ge", 0.0, 0.25, 0.176], ["Ge", 0.25, 0.0, 0.176], ["Ge", 0.0, 0.75, 0.176], ["Ge", 0.25, 0.5, 0.176], ["Ge", 0.5, 0.25, 0.176], ["Ge", 0.75, 0.0, 0.176], ["Ge", 0.5, 0.75, 0.176], ["Ge", 0.75, 0.5, 0.176], ["Ge", 0.125, 0.125, 0.132], ["Ge", 0.375, 0.375, 0.132], ["Ge", 0.125, 0.625, 0.132], ["Ge", 0.375, 0.875, 0.132], ["Ge", 0.625, 0.125, 0.132], ["Ge", 0.875, 0.375, 0.132], ["Ge", 0.625, 0.625, 0.132], ["Ge", 0.875, 0.875, 0.132], ["Ge", 0.0031, 0.9953, 0.0863], ["Ge", 0.2521, 0.246, 0.0863], ["Ge", 0.0072, 0.4919, 0.0883], ["Ge", 0.2568, 0.7434, 0.0888], ["Ge", 0.5027, 0.9951, 0.0863], ["Ge", 0.7541, 0.2474, 0.0857], ["Ge", 0.5154, 0.4873, 0.0903], ["Ge", 0.7526, 0.7492, 0.0859], ["Ge", 0.1141, 0.3563, 0.0416], ["Ge", 0.3804, 0.1215, 0.0412], ["Ge", 0.1369, 0.8697, 0.0444], ["Ge", 0.3878, 0.6086, 0.052], ["Ge", 0.6339, 0.3743, 0.0396], ["Ge", 0.8818, 0.1237, 0.0413], ["Ge", 0.6253, 0.871, 0.0401], ["Ge", 0.8871, 0.6192, 0.0462], ["Ge", 0.9939, 0.2372, 0.9884], ["Ge", 0.2247, 0.0206, 0.0], ["Ge", 0.0107, 0.7435, 0.0018], ["Ge", 0.2733, 0.4687, 0.0121], ["Ge", 0.5212, 0.2314, 0.9962], ["Ge", 0.7344, 0.0235, 0.9989], ["Ge", 0.4933, 0.7313, 0.0035], ["Ge", 0.7942, 0.4775, 1.0], ["Si", 0.3904, 0.599, 0.7813], ["Si", 0.376, 0.1634, 0.8132], ["O", 0.0555, 0.6786, 0.9531], ["O", 0.038, 0.3424, 0.8354], ["La", 0.3665, 0.8593, 0.8265], ["Si", 0.777, 0.9969, 0.609], ["O", 0.0587, 0.6924, 0.7414], ["O", 0.6328, 0.4203, 0.7215], ["O", 0.5175, 0.6483, 0.7667], ["Si", 0.2099, 0.9241, 0.6794], ["O", 0.5885, 0.4558, 0.8314], ["O", 0.4888, 0.5709, 0.485], ["O", 0.1362, 0.3963, 0.753], ["O", 0.7265, 0.6295, 0.8017], ["O", 0.4237, 0.0587, 0.8431], ["O", 0.9739, 0.532, 0.6649], ["Si", 0.6223, 0.7277, 0.7898], ["Si", 0.8955, 0.3555, 0.5022], ["O", 0.102, 0.1562, 0.6366], ["O", 0.5193, 0.4124, 0.6514], ["O", 0.0128, 0.2888, 0.5186], ["O", 0.9213, 0.1387, 0.6847], ["O", 0.4024, 0.1204, 0.6294], ["Si", 0.869, 0.8853, 0.9376], ["La", 0.0535, 0.2115, 0.7811], ["O", 0.6106, 0.1098, 0.4614], ["La", 0.621, 0.8346, 0.688], ["Si", 0.3812, 0.8992, 0.9425], ["O", 0.2829, 0.0088, 0.7103], ["O", 0.5518, 0.6266, 0.6778], ["O", 0.6479, 0.1449, 0.9793], ["O", 0.2279, 0.7866, 0.6932], ["O", 0.2254, 0.6474, 0.8977], ["Si", 0.0071, 0.0657, 0.6527], ["Si", 0.1547, 0.2609, 0.5221], ["O", 0.8896, 0.3709, 0.9783], ["O", 0.9798, 0.9134, 0.9093], ["O", 0.1062, 0.4639, 0.9179], ["O", 0.2077, 0.4768, 0.6324], ["O", 0.7748, 0.9784, 0.7063], ["O", 0.6553, 0.2459, 0.8644], ["Si", 0.924, 0.5544, 0.566], ["Si", 0.1934, 0.6866, 0.7282], ["Si", 0.2536, 0.4319, 0.7277], ["Si", 0.0378, 0.9595, 0.8141], ["O", 0.6925, 0.8061, 0.7565], ["O", 0.1812, 0.1515, 0.5532], ["O", 0.4869, 0.2475, 0.9405], ["O", 0.2539, 0.7704, 0.4894], ["La", 0.1205, 0.0932, 0.9011], ["O", 0.8861, 0.8789, 0.4534], ["O", 0.7835, 0.2652, 0.4963], ["La", 0.9069, 0.8433, 0.739], ["Si", 0.411, 0.0097, 0.7351], ["O", 0.0695, 0.9557, 0.6786], ["O", 0.0043, 0.0818, 0.8378], ["O", 0.2289, 0.3681, 0.5423], ["Si", 0.0806, 0.5369, 0.6307], ["O", 0.0479, 0.0013, 0.4893], ["O", 0.7753, 0.9946, 0.9443], ["O", 0.7253, 0.1022, 0.6394], ["O", 0.8417, 0.6141, 0.6016], ["Si", 0.7246, 0.3237, 0.7425], ["O", 0.8598, 0.3491, 0.7507], ["O", 0.9053, 0.8506, 0.985], ["O", 0.4041, 0.1313, 0.7634], ["O", 0.548, 0.6605, 0.9603], ["O", 0.0974, 0.5783, 0.8254], ["Si", 0.7084, 0.5314, 0.8375], ["La", 0.2396, 0.9686, 0.5235], ["O", 0.8195, 0.4478, 0.8347], ["O", 0.1153, 0.117, 0.9818], ["O", 0.3025, 0.3318, 0.6968], ["O", 0.3721, 0.816, 0.9836], ["La", 0.3753, 0.6364, 0.6326], ["O", 0.3647, 0.3911, 0.4543], ["O", 0.0466, 0.9976, 0.7655], ["La", 0.2258, 0.43, 0.8504], ["O", 0.7088, 0.2129, 0.7089], ["O", 0.0873, 0.6814, 0.6224], ["O", 0.8634, 0.4694, 0.5318], ["O", 0.3925, 0.8311, 0.8991], ["O", 0.2396, 0.2005, 0.8166], ["O", 0.7669, 0.5504, 0.9521], ["O", 0.2638, 0.2464, 0.9097], ["La", 0.486, 0.2362, 0.6879], ["O", 0.7125, 0.8733, 0.6198], ["O", 0.9044, 0.6035, 0.8899], ["O", 0.3473, 0.3567, 0.9824], ["La", 0.2419, 0.2707, 0.6137], ["Si", 0.3923, 0.9795, 0.6176], ["La", 0.5962, 0.0891, 0.9035], ["Si", 0.6096, 0.4956, 0.6771], ["O", 0.7838, 0.7793, 0.9201], ["O", 0.9971, 0.6691, 0.5466], ["O", 0.4002, 0.9271, 0.46], ["O", 0.4061, 0.9614, 0.5672], ["O", 0.3576, 0.4705, 0.7615], ["O", 0.0973, 0.8624, 0.5631], ["O", 0.2513, 0.5752, 0.9732], ["O", 0.9146, 0.4037, 0.4554], ["Si", 0.5919, 0.3123, 0.8269], ["Si", 0.846, 0.5977, 0.6536], ["O", 0.5147, 0.0321, 0.7021], ["O", 0.6528, 0.2778, 0.7828], ["O", 0.2298, 0.5627, 0.7051], ["O", 0.4858, 0.9912, 0.9475], ["O", 0.1259, 0.5414, 0.4722], ["Si", 0.1117, 0.7257, 0.5747], ["Si", 0.7813, 0.107, 0.6866], ["O", 0.4727, 0.8697, 0.6348], ["O", 0.4854, 0.6617, 0.5796], ["O", 0.3721, 0.5982, 0.8303], ["O", 0.2046, 0.2145, 0.4768], ["La", 0.4605, 0.6282, 0.898], ["La", 0.052, 0.7371, 0.8677], ["Si", 0.7864, 0.6387, 0.9137], ["O", 0.4517, 0.2821, 0.8237], ["O", 0.7435, 0.5001, 0.6597], ["La", 0.9672, 0.5125, 0.7816], ["O", 0.2411, 0.6741, 0.5676], ["O", 0.9809, 0.2157, 0.9331], ["O", 0.6798, 0.5996, 0.8816], ["O", 0.7648, 0.0053, 0.5594], ["La", 0.5785, 0.8188, 0.5633], ["O", 0.1582, 0.9114, 0.8374], ["O", 0.0226, 0.4754, 0.5891], ["La", 0.2927, 0.5562, 0.5116], ["Si", 0.1584, 0.5855, 0.9361], ["O", 0.5625, 0.7825, 0.8305], ["O", 0.432, 0.8936, 0.7606], ["La", 0.9241, 0.3855, 0.8954], ["O", 0.2886, 0.6955, 0.7658], ["La", 0.9076, 0.8902, 0.5294], ["O", 0.2541, 0.9704, 0.9465], ["O", 0.385, 0.4376, 0.9043], ["O", 0.2582, 0.9377, 0.6323], ["Si", 0.3624, 0.3232, 0.9325], ["O", 0.9211, 0.0006, 0.6186], ["O", 0.9473, 0.8473, 0.8134], ["O", 0.7307, 0.7807, 0.5019], ["O", 0.8254, 0.713, 0.6811]]}, "structure_after_r2scan": {"lattice_angstrom": [[11.361, 0.0, 0.0], [0.0, 11.361, 0.0], [0.0, 0.0, 32.281]], "sites_fractional": [["Ge", 0.9886, 0.9839, 0.4368], ["Ge", 0.2635, 0.2826, 0.4335], ["Ge", 0.015, 0.5073, 0.4367], ["Ge", 0.3017, 0.7986, 0.4407], ["Ge", 0.504, 0.0152, 0.4308], ["Ge", 0.7151, 0.2145, 0.4457], ["Ge", 0.4783, 0.4915, 0.4401], ["Ge", 0.7541, 0.775, 0.4458], ["Ge", 0.1227, 0.3832, 0.3901], ["Ge", 0.374, 0.1397, 0.3924], ["Ge", 0.1379, 0.8794, 0.3966], ["Ge", 0.3814, 0.6341, 0.3954], ["Ge", 0.6262, 0.3737, 0.4017], ["Ge", 0.87, 0.1282, 0.399], ["Ge", 0.6266, 0.8757, 0.3946], ["Ge", 0.8748, 0.6352, 0.4012], ["Ge", 0.9969, 0.2483, 0.3519], ["Ge", 0.2521, 0.0058, 0.3509], ["Ge", 0.0024, 0.7526, 0.3536], ["Ge", 0.2537, 0.5083, 0.3505], ["Ge", 0.5064, 0.2587, 0.3513], ["Ge", 0.7537, 0.0018, 0.3519], ["Ge", 0.5037, 0.7521, 0.3504], ["Ge", 0.7533, 0.5023, 0.3557], ["Ge", 0.125, 0.125, 0.3079], ["Ge", 0.375, 0.375, 0.3079], ["Ge", 0.125, 0.625, 0.3079], ["Ge", 0.375, 0.875, 0.3079], ["Ge", 0.625, 0.125, 0.3079], ["Ge", 0.875, 0.375, 0.3079], ["Ge", 0.625, 0.625, 0.3079], ["Ge", 0.875, 0.875, 0.3079], ["Ge", 0.0, 0.0, 0.264], ["Ge", 0.25, 0.25, 0.264], ["Ge", 0.0, 0.5, 0.264], ["Ge", 0.25, 0.75, 0.264], ["Ge", 0.5, 0.0, 0.264], ["Ge", 0.75, 0.25, 0.264], ["Ge", 0.5, 0.5, 0.264], ["Ge", 0.75, 0.75, 0.264], ["Ge", 0.125, 0.375, 0.22], ["Ge", 0.375, 0.125, 0.22], ["Ge", 0.125, 0.875, 0.22], ["Ge", 0.375, 0.625, 0.22], ["Ge", 0.625, 0.375, 0.22], ["Ge", 0.875, 0.125, 0.22], ["Ge", 0.625, 0.875, 0.22], ["Ge", 0.875, 0.625, 0.22], ["Ge", 0.0, 0.25, 0.176], ["Ge", 0.25, 0.0, 0.176], ["Ge", 0.0, 0.75, 0.176], ["Ge", 0.25, 0.5, 0.176], ["Ge", 0.5, 0.25, 0.176], ["Ge", 0.75, 0.0, 0.176], ["Ge", 0.5, 0.75, 0.176], ["Ge", 0.75, 0.5, 0.176], ["Ge", 0.125, 0.125, 0.132], ["Ge", 0.375, 0.375, 0.132], ["Ge", 0.125, 0.625, 0.132], ["Ge", 0.375, 0.875, 0.132], ["Ge", 0.625, 0.125, 0.132], ["Ge", 0.875, 0.375, 0.132], ["Ge", 0.625, 0.625, 0.132], ["Ge", 0.875, 0.875, 0.132], ["Ge", 0.0008, 0.9957, 0.0871], ["Ge", 0.2491, 0.2492, 0.0862], ["Ge", 0.0035, 0.4946, 0.0891], ["Ge", 0.254, 0.7459, 0.0889], ["Ge", 0.4988, 0.9967, 0.0861], ["Ge", 0.7499, 0.2484, 0.0867], ["Ge", 0.511, 0.4908, 0.0906], ["Ge", 0.7474, 0.7534, 0.0867], ["Ge", 0.1091, 0.3613, 0.0419], ["Ge", 0.3719, 0.1207, 0.041], ["Ge", 0.1312, 0.8697, 0.044], ["Ge", 0.383, 0.611, 0.0514], ["Ge", 0.625, 0.3724, 0.0407], ["Ge", 0.8745, 0.1215, 0.0432], ["Ge", 0.6175, 0.8695, 0.0395], ["Ge", 0.8788, 0.6215, 0.048], ["Ge", 0.9843, 0.2387, 0.993], ["Ge", 0.2141, 0.0236, 0.0002], ["Ge", 1.0, 0.7448, 0.0038], ["Ge", 0.2659, 0.4746, 0.0114], ["Ge", 0.5135, 0.2284, 0.9973], ["Ge", 0.7261, 0.0239, 0.0006], ["Ge", 0.4834, 0.733, 0.002], ["Ge", 0.7824, 0.4791, 0.004], ["Si", 0.3601, 0.5857, 0.7815], ["Si", 0.3462, 0.1531, 0.8133], ["O", 0.0484, 0.6772, 0.9568], ["O", 0.0295, 0.2931, 0.8548], ["La", 0.3416, 0.8527, 0.8276], ["Si", 0.7409, 0.9824, 0.6095], ["O", 0.0272, 0.6898, 0.7451], ["O", 0.6019, 0.418, 0.7221], ["O", 0.4889, 0.6318, 0.7672], ["Si", 0.1744, 0.9114, 0.6797], ["O", 0.5689, 0.4423, 0.8339], ["O", 0.4849, 0.5693, 0.4859], ["O", 0.1043, 0.3808, 0.7589], ["O", 0.7018, 0.6118, 0.8027], ["O", 0.399, 0.0503, 0.8426], ["O", 0.9416, 0.5307, 0.6651], ["Si", 0.5947, 0.708, 0.7907], ["Si", 0.8823, 0.3547, 0.5008], ["O", 0.0679, 0.1421, 0.6352], ["O", 0.4876, 0.4005, 0.6525], ["O", 0.0024, 0.2929, 0.5171], ["O", 0.8864, 0.127, 0.6835], ["O", 0.3641, 0.11, 0.6315], ["Si", 0.8487, 0.8757, 0.9392], ["La", 0.0135, 0.2025, 0.7894], ["O", 0.6067, 0.1049, 0.4605], ["La", 0.5836, 0.8262, 0.6899], ["Si", 0.3678, 0.9038, 0.9442], ["O", 0.2473, 0.9933, 0.7116], ["O", 0.5145, 0.6182, 0.6774], ["O", 0.6418, 0.1461, 0.9815], ["O", 0.1933, 0.7731, 0.6935], ["O", 0.2109, 0.6633, 0.8981], ["Si", 0.9726, 0.0533, 0.652], ["Si", 0.1429, 0.2617, 0.5221], ["O", 0.8855, 0.3777, 0.9841], ["O", 0.9554, 0.8948, 0.9084], ["O", 0.1022, 0.471, 0.9202], ["O", 0.1764, 0.4772, 0.6339], ["O", 0.7352, 0.9741, 0.7085], ["O", 0.6206, 0.2266, 0.8617], ["Si", 0.8945, 0.5501, 0.5657], ["Si", 0.1604, 0.6765, 0.7298], ["Si", 0.2162, 0.4184, 0.7301], ["Si", 0.0083, 0.945, 0.8139], ["O", 0.6631, 0.7909, 0.7583], ["O", 0.1618, 0.1506, 0.5532], ["O", 0.4768, 0.2469, 0.9424], ["O", 0.2559, 0.7684, 0.491], ["La", 0.0949, 0.1078, 0.9], ["O", 0.876, 0.8783, 0.4522], ["O", 0.776, 0.2588, 0.4946], ["La", 0.872, 0.84, 0.7384], ["Si", 0.3763, 0.9992, 0.7355], ["O", 0.034, 0.9439, 0.6791], ["O", 0.9731, 0.0603, 0.8411], ["O", 0.2152, 0.3673, 0.5441], ["Si", 0.0491, 0.5368, 0.6311], ["O", 0.0294, 0.0045, 0.4892], ["O", 0.7635, 0.992, 0.9463], ["O", 0.6902, 0.0896, 0.6392], ["O", 0.8096, 0.6083, 0.6012], ["Si", 0.6902, 0.3181, 0.7421], ["O", 0.8243, 0.3447, 0.7533], ["O", 0.8917, 0.8477, 0.9866], ["O", 0.3684, 0.1213, 0.7635], ["O", 0.5344, 0.6634, 0.9583], ["O", 0.0522, 0.5438, 0.8303], ["Si", 0.6893, 0.5168, 0.8402], ["La", 0.2183, 0.9683, 0.5218], ["O", 0.8053, 0.4393, 0.8389], ["O", 0.1056, 0.1224, 0.9842], ["O", 0.262, 0.3203, 0.698], ["O", 0.3589, 0.8172, 0.9845], ["La", 0.3387, 0.6388, 0.6321], ["O", 0.3593, 0.3902, 0.4559], ["O", 0.007, 0.9966, 0.7666], ["La", 0.2095, 0.4081, 0.8523], ["O", 0.6777, 0.2095, 0.7076], ["O", 0.0556, 0.6811, 0.6219], ["O", 0.8393, 0.4633, 0.5312], ["O", 0.3882, 0.8398, 0.9004], ["O", 0.2093, 0.1841, 0.8197], ["O", 0.745, 0.5411, 0.9552], ["O", 0.2524, 0.2461, 0.9114], ["La", 0.4505, 0.2277, 0.6887], ["O", 0.6743, 0.8611, 0.6214], ["O", 0.8824, 0.609, 0.8961], ["O", 0.335, 0.3564, 0.9836], ["La", 0.206, 0.267, 0.6154], ["Si", 0.357, 0.9696, 0.619], ["La", 0.5803, 0.0771, 0.9043], ["Si", 0.5757, 0.4884, 0.6769], ["O", 0.7508, 0.7745, 0.9266], ["O", 0.9652, 0.6663, 0.5465], ["O", 0.3975, 0.9252, 0.4601], ["O", 0.3767, 0.9527, 0.5689], ["O", 0.326, 0.458, 0.7613], ["O", 0.073, 0.8574, 0.5605], ["O", 0.255, 0.5809, 0.9715], ["O", 0.9027, 0.4075, 0.4549], ["Si", 0.5587, 0.3007, 0.826], ["Si", 0.8123, 0.5934, 0.653], ["O", 0.4796, 0.0243, 0.7026], ["O", 0.6149, 0.2676, 0.7811], ["O", 0.1833, 0.5479, 0.7088], ["O", 0.4711, 0.9963, 0.953], ["O", 0.1168, 0.5428, 0.4742], ["Si", 0.0812, 0.7209, 0.5734], ["Si", 0.7461, 0.0992, 0.6861], ["O", 0.4346, 0.8585, 0.6372], ["O", 0.4478, 0.6565, 0.5772], ["O", 0.3422, 0.582, 0.8305], ["O", 0.1992, 0.2136, 0.4779], ["La", 0.4412, 0.629, 0.8964], ["La", 0.0289, 0.7251, 0.8668], ["Si", 0.7589, 0.6347, 0.9179], ["O", 0.4167, 0.2769, 0.823], ["O", 0.7095, 0.4961, 0.6593], ["La", 0.9332, 0.5129, 0.7789], ["O", 0.2085, 0.6643, 0.5672], ["O", 0.9617, 0.2176, 0.9386], ["O", 0.6606, 0.5886, 0.8837], ["O", 0.7264, 0.9883, 0.56], ["La", 0.5494, 0.8109, 0.5619], ["O", 0.1332, 0.8954, 0.8329], ["O", 0.9928, 0.4729, 0.5899], ["La", 0.2881, 0.5551, 0.5134], ["Si", 0.154, 0.5943, 0.9369], ["O", 0.5342, 0.7584, 0.8322], ["O", 0.4027, 0.8837, 0.761], ["La", 0.9164, 0.3957, 0.902], ["O", 0.2594, 0.6838, 0.7664], ["La", 0.8836, 0.8945, 0.5284], ["O", 0.2403, 0.9741, 0.9469], ["O", 0.3718, 0.4358, 0.905], ["O", 0.2229, 0.9247, 0.6328], ["Si", 0.3525, 0.3224, 0.934], ["O", 0.8858, 0.9857, 0.6183], ["O", 0.9189, 0.8323, 0.8128], ["O", 0.7181, 0.779, 0.4991], ["O", 0.7921, 0.7072, 0.6817]]}, "definitions": "The barrier for holes is the channel's valence edge less the insulator's, and that for electrons is the insulator's conduction edge less the channel's. By our own rule, the glass's valence edge passes over one filled level for every 20 anions, which in oxides usually puts it 0.2 to 0.7 eV under the highest, and with nitrogen can put it further. Its conduction edge passes over up to as many empty levels that are spread over fewer than ten atoms.", "run_times": ["r²SCAN and HSE06 on the channel's crystal in our DFT code (8 atoms): 44 s on 16 vCPUs (Intel Xeon).", "melt, quench and vibrations of the glass with PET-MAD, 6 runs (112 atoms): 1,949 to 2,708 s each on 4 vCPUs (AMD EPYC).", "r²SCAN relaxation of the glass in our DFT code, 6 runs (112 atoms): 209 to 543 s each on 16 vCPUs (AMD EPYC).", "levels of the glass in our DFT code, once with HSE06 and twice with dielectric-dependent PBE0, 6 runs (112 atoms): 307 to 638 s each on 16 vCPUs (AMD EPYC).", "melt and quench of the insulator on the channel with PET-MAD, 10 runs (230 atoms): 713 to 1,397 s each on 16 vCPUs (AMD EPYC).", "r²SCAN relaxation of the stack in our DFT code, 10 runs (230 atoms): 295 to 746 s each on 16 vCPUs (AMD EPYC, Intel Xeon)."]}